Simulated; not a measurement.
{"formula": "LaAs2P", "space_group": "Pm", "property": "Seebeck coefficient against doping and temperature", "of": {"carriers": "electrons"}, "method": {"name": "Boltzmann equation at a constant relaxation time, on HSE06's bands with spin–orbit coupling, as our own script fitted them to its levels and r²SCAN's", "program": "The DFT code and BoltzTraP2 26.3.1", "known_error": "In our tests on five undoped semimetals at 300 K, it had the wrong sign in two, and missed the measured coefficients by 8 to 79 μV/K, while it gave another, Fe₂VAl, a false gap of about 1 eV. In later tests with the DFT code on ScAs and WSi₂, whose bands overlap by over 1 eV, it had the right signs, and missed their small coefficients by up to 7 μV/K. In our tests on 16 doped crystals with gaps under 1 eV in r²SCAN, it missed 66 measured coefficients by 20 μV/K in the median, and nine in ten by under 70."}, "notes": ["BoltzTraP2 interpolated the bands from 651 k-points that symmetry leaves distinct, and misses further points near the edges by about 3 meV.", "Each mass is that of one parabolic band with as many electrons and the same conductivity or Seebeck coefficient. Those are of the electrons alone, and count the undoped crystal's own among them.", "The values without an axis are for grains of all orientations side by side. In so low a symmetry the axes are the conductivity's principal ones, which are found anew at each doping and temperature.", "While one sign of carrier conducts, the coefficient depends on how the relaxation time changes with energy, and not on its length. The second set of values has scattering in proportion to the density of states, which in doped crystals missed measurements by more, nearly always falling short, and sometimes had the wrong sign. Among undoped semimetals it had the measured sign in CoSi, NbP, NbAs, TaAs and ScAs, but on r²SCAN's bands not in Fe₂VAl.", "Doping only moves the Fermi level in the static crystal's bands, which is crude at 10²¹ per cm³. Phonon drag and polarons are left out, and whether the crystal can be so doped or so heated isn't calculated."], "caution": "Some of these results are doubtful; see the notes after them.", "values": {"net_doping_per_cm3": [1e+18, 1e+19, 1e+20, 1e+21], "seebeck_coefficient_microvolt_per_K": {"300 K": [-5, -123, -42, null], "600 K": [-1, -51, -80, null], "900 K": [-18, -35, -98, null]}, "seebeck_coefficient_with_scattering_by_density_of_states_microvolt_per_K": {"300 K": [14, -41, -17, null], "600 K": [-27, -42, -37, null], "900 K": [-55, -57, -48, null]}, "seebeck_coefficient_by_axis_microvolt_per_K": {"best conducting": {"300 K": [39, -144, -52, null], "600 K": [33, -24, -94, null], "900 K": [-7, -27, -112, null]}, "second": {"300 K": [-94, -104, -29, null], "600 K": [-71, -101, -62, null], "900 K": [-59, -69, -81, null]}, "third": {"300 K": [136, -67, -56, null], "600 K": [139, 76, -96, null], "900 K": [127, 102, -78, null]}}, "conductivity_over_relaxation_time_1e18_per_ohm_m_s": {"300 K": [1.6, 2.7, 18, null], "600 K": [4.9, 5.2, 17, null], "900 K": [9.7, 9.9, 17, null]}, "conductivity_over_relaxation_time_by_axis_1e18_per_ohm_m_s": {"best conducting": {"300 K": [2.8, 4.0, 27, null], "600 K": [8.1, 8.2, 27, null], "900 K": [16, 16, 28, null]}, "second": {"300 K": [1.8, 3.9, 24, null], "600 K": [5.7, 6.6, 22, null], "900 K": [11, 12, 21, null]}, "third": {"300 K": [0.29, 0.25, 2.3, null], "600 K": [0.91, 0.83, 2.3, null], "900 K": [1.9, 1.8, 2.5, null]}}, "undoped_seebeck_coefficient_microvolt_per_K": {"300 K": 23, "600 K": 5, "900 K": -16}, "undoped_seebeck_coefficient_with_scattering_by_density_of_states_microvolt_per_K": {"300 K": 22, "600 K": -26, "900 K": -55}, "undoped_seebeck_coefficient_by_axis_microvolt_per_K": {"best conducting": {"300 K": 65, "600 K": 39, "900 K": -4}, "second": {"300 K": -69, "600 K": -66, "900 K": -58}, "third": {"300 K": 148, "600 K": 145, "900 K": 130}}, "undoped_conductivity_over_relaxation_time_1e18_per_ohm_m_s": {"300 K": 1.7, "600 K": 4.9, "900 K": 9.6}, "undoped_conductivity_over_relaxation_time_by_axis_1e18_per_ohm_m_s": {"best conducting": {"300 K": 2.9, "600 K": 8.1, "900 K": 16}, "second": {"300 K": 1.7, "600 K": 5.6, "900 K": 11}, "third": {"300 K": 0.33, "600 K": 0.93, "900 K": 1.9}}, "undoped_carriers_of_each_sign_per_cm3": {"300 K": 2.8e+18, "600 K": 1.3e+19, "900 K": 3.6e+19}, "fermi_level_above_the_conduction_band_bottom_eV": {"300 K": [0.01, 0.05, 0.22, null], "600 K": [0.02, 0.04, 0.21, null], "900 K": [0.06, 0.07, 0.19, null]}, "conductivity_mass_in_electron_masses": {"300 K": [0.11, 0.12, 0.16, null], "600 K": [0.14, 0.14, 0.17, null], "900 K": [0.16, 0.16, 0.18, null]}, "seebeck_mass_in_electron_masses": {"300 K": [0.29, 0.32, 0.3, null], "600 K": [0.32, 0.32, 0.31, null], "900 K": [0.32, 0.32, 0.33, null]}, "highest_power_factor_over_relaxation_time_1e10_W_per_m_K2_s": {"300 K": 5.8, "600 K": 11, "900 K": 22}, "doping_at_that_power_factor_per_cm3": {"300 K": 2e+19, "600 K": 7e+19, "900 K": 5e+20}, "seebeck_coefficient_at_that_power_factor_microvolt_per_K": {"300 K": -104, "600 K": -94, "900 K": -64}, "with_a_coefficient_of_at_least_100_microvolt_per_K": {"highest_power_factor_over_relaxation_time_1e10_W_per_m_K2_s": {"600 K": 11}, "doping_at_that_power_factor_per_cm3": {"600 K": 6e+19}, "seebeck_coefficient_at_that_power_factor_microvolt_per_K": {"600 K": -100}}, "overlap_of_these_bands_eV": 0.01}, "structure": {"cell": {"a": 4.241, "b": 4.035, "c": 5.927, "beta": 110.02}, "sites": [["La", "1a", 0, 0, 0], ["As", "1a", 0.2852, 0, 0.5716], ["As", "1b", 0.6301, 0.5, 0.5284], ["P", "1b", 0.5515, 0.5, 0.1267]], "relaxed_in": "r²SCAN", "starting_structure": "a calculated one from the Alexandria database"}, "ground_state": {"method": "r²SCAN", "program": "dft", "energy_above_hull_meV_per_atom": 43, "magnetic_order": "none"}, "notes_on_the_results": {"notes": ["The bands are r²SCAN's, corrected by a fit to HSE06's own levels at 96 k-points. Near the edges the fit misses a point that is left out of it by about 14 meV, on average.", "The bands have an overlap of 0.01 eV, against an overlap of 0.03 eV in r²SCAN with spin–orbit coupling. A narrow gap or an overlap can change much with the method, and these results with it. HSE06 places f bands only roughly, so these results would be unreliable if the narrow f bands of La lay near a band edge, which this calculation doesn't tell.", "Within 0.3 eV of their bottom, the conduction bands have minima at a point near k = (0.5, 0.04, −0.5) (2 valleys, in one spin–orbit branch) and at a point near k = (0.5, 0.03, −0.43) (2 valleys, in one spin–orbit branch, 0.06 eV higher). Here k is in the reciprocal axes of the conventional cell. Valleys with a barrier of under 15 meV between them count as one. Where the coupling parts the spins, a valley that is named for a point may lie beside it.", "If the real crystal has a gap, even HSE06 may leave it too narrow or closed, since the structure was relaxed without one, which can move the bonds that set it.", "The undoped crystal's own electrons and holes change the coefficient by 10 μV/K or more up to 10¹⁹ per cm³ at 300 K, up to 10¹⁹ at 600 K and up to 10²⁰ at 900 K, and the second set's often at heavier doping and lower temperature too. Those values hang on the overlap, and on giving electrons and holes the same relaxation time.", "The undoped values hang on the overlap, and the coefficient above all on the assumption that electrons and holes have the same relaxation time. At 600 K the two sets disagree even in its sign, so the bands alone don't settle it.", "A null Seebeck coefficient at one doping is where the Fermi level would lie over 0.5 eV beyond the overlap, which wasn't calculated.", "The highest power factor is sought among the dopings of 10¹⁷ to 10²¹ per cm³ that give the coefficient the carriers' own sign, and leave the Fermi level within 0.5 eV of the overlap. At 900 K it is still rising at one of those limits. At 600 and 900 K its coefficient is under 100 μV/K in size, so the carriers' own conduction of heat would leave a poor thermoelectric.", "The remaining notes are on the crystal's structure and ground state.", "The ground state's bands, in r²SCAN, touch or overlap only slightly, and that functional can close a real gap."]}, "run_times": {"this_property": ["r²SCAN+SOC single point with band energies, 4 runs (4 atoms, 180 k-points): from 9 s to 15 s (both of those: bands at 149 k-points) on 16 vCPUs, summing to 51 s.", "r²SCAN+SOC single point with band energies, 3 runs (4 atoms, 180 k-points): from 18 s (bands at 9 k-points) to 39 s (bands at 28 k-points) on 4 vCPUs (Intel Xeon), summing to 77 s.", "Gaussian-process model of a hybrid's correction to the bands, 4 runs: 2 to 3 s each on 4 vCPUs (Intel Xeon), summing to 9 s.", "HSE06+SOC single point with band energies, 3 runs (4 atoms, 80 k-points, light settings): from 34 s (bands at 28 k-points) to 93 s (bands at 20 k-points) on 16 vCPUs, summing to 3.4 min.", "BoltzTraP2, band interpolation and Boltzmann transport (4 atoms, 8 bands, 651 irreducible k-points): 11 s on 4 vCPUs (Intel Xeon).", "BoltzTraP2, band interpolation and search for valleys (4 atoms, 8 bands, 651 irreducible k-points): 8 s on 4 vCPUs (Intel Xeon).", "Together these used 74 vCPU-minutes."]}}